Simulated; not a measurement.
{"formula": "MgPtAu2O4", "space_group": "P2/m", "property": "Seebeck coefficient against doping and temperature", "of": {"carriers": "electrons"}, "method": {"name": "Boltzmann equation at a constant relaxation time, on HSE06's bands with spin–orbit coupling, as our own script fitted them to its levels and r²SCAN's", "program": "The DFT code and BoltzTraP2 26.3.1", "known_error": "In our tests on five undoped semimetals at 300 K, it had the wrong sign in two, and missed the measured coefficients by 8 to 79 μV/K, while it gave another, Fe₂VAl, a false gap of about 1 eV. In later tests with the DFT code on ScAs and WSi₂, whose bands overlap by over 1 eV, it had the right signs, and missed their small coefficients by up to 7 μV/K. In our tests on 16 doped crystals with gaps under 1 eV in r²SCAN, it missed 66 measured coefficients by 20 μV/K in the median, and nine in ten by under 70."}, "notes": ["BoltzTraP2 interpolated the bands from 598 k-points that symmetry leaves distinct, and misses further points near the edges by about 1 meV.", "Each mass is that of one parabolic band with as many electrons and the same conductivity or Seebeck coefficient. Those are of the electrons alone, and count the undoped crystal's own among them.", "The values without an axis are for grains of all orientations side by side. In so low a symmetry the axes are the conductivity's principal ones, which are found anew at each doping and temperature.", "While one sign of carrier conducts, the coefficient depends on how the relaxation time changes with energy, and not on its length. The second set of values has scattering in proportion to the density of states, which in doped crystals missed measurements by more, nearly always falling short, and sometimes had the wrong sign.", "Doping only moves the Fermi level in the static crystal's bands, which is crude at 10²¹ per cm³. Phonon drag and polarons are left out, and whether the crystal can be so doped or so heated isn't calculated."], "caution": "Some of these results are doubtful; see the notes after them.", "structure": {"cell": {"a": 5.358, "b": 3.121, "c": 6.373, "beta": 106.46}, "sites": [["Mg", "1a", 0, 0, 0], ["Pt", "1e", 0.5, 0.5, 0], ["Au", "1f", 0, 0.5, 0.5], ["Au", "1g", 0.5, 0, 0.5], ["O", "2m", 0.3981, 0, 0.1625], ["O", "2n", 0.115, 0.5, 0.8354]], "relaxed_in": "r²SCAN", "starting_structure": "a calculated one, made by putting other elements into a structure from the Materials Project or the Crystallography Open Database and relaxing it with the learned potential PET-OMat"}, "values": {"net_doping_per_cm3": [1e+18, 1e+19, 1e+20, 1e+21], "seebeck_coefficient_microvolt_per_K": {"300 K": [-521, -326, -150, -49], "600 K": [-623, -430, -241, -94], "900 K": [-180, -474, -299, -131]}, "seebeck_coefficient_with_scattering_by_density_of_states_microvolt_per_K": {"300 K": [-461, -267, -98, -21], "600 K": [-541, -359, -172, -42], "900 K": [188, -360, -223, -66]}, "seebeck_coefficient_by_axis_microvolt_per_K": {"best conducting": {"300 K": [-522, -326, -150, -48], "600 K": [-620, -429, -239, -93], "900 K": [-62, -464, -296, -129]}, "second": {"300 K": [-521, -326, -151, -50], "600 K": [-627, -431, -242, -96], "900 K": [-376, -488, -301, -134]}, "third": {"300 K": [-520, -324, -150, -51], "600 K": [-623, -432, -243, -95], "900 K": [-233, -471, -301, -132]}}, "conductivity_over_relaxation_time_1e18_per_ohm_m_s": {"300 K": [0.041, 0.41, 4.0, 34], "600 K": [0.038, 0.38, 3.7, 33], "900 K": [0.088, 0.36, 3.5, 31]}, "conductivity_over_relaxation_time_by_axis_1e18_per_ohm_m_s": {"best conducting": {"300 K": [0.058, 0.58, 5.7, 48], "600 K": [0.055, 0.54, 5.3, 46], "900 K": [0.14, 0.51, 4.9, 43]}, "second": {"300 K": [0.046, 0.46, 4.4, 39], "600 K": [0.043, 0.43, 4.2, 38], "900 K": [0.076, 0.4, 3.9, 35]}, "third": {"300 K": [0.018, 0.18, 1.7, 16], "600 K": [0.017, 0.17, 1.7, 15], "900 K": [0.041, 0.16, 1.6, 14]}}, "undoped_seebeck_coefficient_microvolt_per_K": {"600 K": 166, "900 K": 92}, "undoped_seebeck_coefficient_with_scattering_by_density_of_states_microvolt_per_K": {"600 K": 503, "900 K": 340}, "undoped_seebeck_coefficient_by_axis_microvolt_per_K": {"best conducting": {"600 K": 301, "900 K": 201}, "second": {"600 K": 76, "900 K": 21}, "third": {"600 K": -270, "900 K": -260}}, "undoped_conductivity_over_relaxation_time_1e18_per_ohm_m_s": {"600 K": 0.0042, "900 K": 0.087}, "undoped_conductivity_over_relaxation_time_by_axis_1e18_per_ohm_m_s": {"best conducting": {"600 K": 0.0075, "900 K": 0.16}, "second": {"600 K": 0.0033, "900 K": 0.067}, "third": {"600 K": 0.0017, "900 K": 0.035}}, "undoped_carriers_of_each_sign_per_cm3": {"600 K": 4e+16, "900 K": 9.5e+17}, "fermi_level_above_the_conduction_band_bottom_eV": {"300 K": [-0.09, -0.03, 0.05, 0.24], "600 K": [-0.24, -0.12, 0.01, 0.22], "900 K": [-0.38, -0.24, -0.05, 0.2]}, "conductivity_mass_in_electron_masses": {"300 K": [0.69, 0.7, 0.71, 0.82], "600 K": [0.74, 0.74, 0.75, 0.86], "900 K": [0.8, 0.8, 0.81, 0.92]}, "seebeck_mass_in_electron_masses": {"300 K": [1.2, 1.2, 1.3, 1.7], "600 K": [1.4, 1.4, 1.5, 1.7], "900 K": [1.5, 1.5, 1.6, 1.7]}, "highest_power_factor_over_relaxation_time_1e10_W_per_m_K2_s": {"300 K": 9.8, "600 K": 30, "900 K": 53}, "doping_at_that_power_factor_per_cm3": {"300 K": 3e+20, "600 K": 6e+20, "900 K": 9e+20}, "seebeck_coefficient_at_that_power_factor_microvolt_per_K": {"300 K": -90, "600 K": -120, "900 K": -141}, "with_a_coefficient_of_at_least_100_microvolt_per_K": {"highest_power_factor_over_relaxation_time_1e10_W_per_m_K2_s": {"300 K": 9.7}, "doping_at_that_power_factor_per_cm3": {"300 K": 3e+20}, "seebeck_coefficient_at_that_power_factor_microvolt_per_K": {"300 K": -100}}, "gap_of_these_bands_eV": 0.75}, "ground_state": {"method": "r²SCAN", "program": "dft", "energy_above_hull_meV_per_atom": 0, "magnetic_order": "none"}, "notes_on_the_results": {"notes": ["The bands are r²SCAN's, corrected by a fit to HSE06's own levels at 52 k-points. Near the edges the fit misses a point that is left out of it by about 4 meV, on average.", "The bands have a gap of 0.75 eV, against a gap of 0.11 eV in r²SCAN with spin–orbit coupling. HSE06 was made self-consistent on a thin k-mesh, which can widen a narrow gap by about 0.05 eV.", "Within 0.3 eV of their bottom, the conduction bands have minima at a point near k = (0.5, 0.33, −0.5) (2 valleys) and at the zone-boundary point k = (0.5, 0, 0) (one valley, 0.11 eV higher). Here k is in the reciprocal axes of the conventional cell. Valleys with a barrier of under 15 meV between them count as one.", "The undoped crystal's own electrons and holes change the coefficient by 10 μV/K or more up to 10¹⁹ per cm³ at 900 K, and the second set's often at heavier doping and lower temperature too. Those values hang on the gap, and on giving electrons and holes the same relaxation time.", "The undoped values hang on the gap, and the coefficient above all on the assumption that electrons and holes have the same relaxation time. At 600 K they hold only for a perfect crystal, since a real one's defects can outnumber so few carriers. At 300 K the gap is too wide for the sums to give them.", "The highest power factor is sought among the dopings of 10¹⁷ to 10²¹ per cm³ that give the coefficient the carriers' own sign, and leave the Fermi level within 0.5 eV of the gap. At 300 K its coefficient is under 100 μV/K in size, so the carriers' own conduction of heat would leave a poor thermoelectric.", "The remaining notes are on the crystal's structure and ground state.", "In r²SCAN, a gap as narrow as this crystal's is often half the real one, or less."]}, "run_times": {"this_property": ["r²SCAN+SOC single point with band energies, 8 runs (8 atoms, 168 k-points): from 9 s (bands at 18 k-points) to 21 s (bands at 104 k-points) on 16 vCPUs (AMD EPYC), summing to 2.1 min.", "Gaussian-process model of a hybrid's correction to the bands, 3 runs: 1 s each on 4 vCPUs, summing to 3 s.", "HSE06+SOC single point with band energies, 2 runs (8 atoms, 48 k-points, light settings): 33 s (bands at 15 k-points) and 41 s (bands at 19 k-points) on 16 vCPUs (AMD EPYC).", "BoltzTraP2, band interpolation and Boltzmann transport (8 atoms, 4 bands, 598 irreducible k-points): 7 s on 4 vCPUs (Intel Xeon).", "BoltzTraP2, band interpolation and search for valleys (8 atoms, 4 bands, 598 irreducible k-points): 5 s on 4 vCPUs (Intel Xeon).", "Together these used 54 vCPU-minutes."]}}